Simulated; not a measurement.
{"material": "amorphous La₀.₆Ta₀.₄O₁.₁₆N₀.₅ on 4H-SiC", "family": "amorphous insulators on GaN and silicon carbide", "design": {"channel": "4H-SiC", "host": "La", "guest": "Ta", "share": 0.4, "nitrogen": 0.3}, "what": "one cell of amorphous La₀.₆Ta₀.₄O₁.₁₆N₀.₅", "formula": "La21Ta14N17O41", "method": "Quenched from the melt with the learned potential PET-MAD, which also gave the vibrations, and relaxed with its cell in r²SCAN (our DFT code). The gap with vibrations is from one snapshot, so its difference from the gap at rest is noisy. A gap is at Γ. It passes over one filled level for every 20 anions, and up to as many empty ones that are spread over fewer than ten atoms. The optical permittivity is from r²SCAN in VASP.", "check_against_measurements": {"summary": "Barriers for holes were compared with 18 photoemission values from three groups, mostly of simple oxides on GaN. A change of insulator within one group's values was 0.63 eV off, against 1.03 eV for predicting no change, but among the metal oxides alone it was hardly better than predicting no change. Barriers for electrons failed the same check (1.6 eV off, no better than no change), and oxynitrides, the interface's own dipole and the other properties are unchecked.", "properties": {"barrier for holes": {"bar": "missed, with an error in a change of 0.63 eV, where 0.5 was allowed and predicting no change gives 1.03", "least_change_taken_as_resolved": "0.65 eV"}}, "failed": {"barrier for electrons": "an error in a change of 1.63 eV, against a bar of 0.50 and 1.60 for predicting no change"}}, "known_limit": "Against 12 measured cases on GaN and SiC, ten of this method's conduction edges were within about 0.8 eV, as often high as low. MgO's was about 3 eV too low, and that of an oxide of Al and Ti 1.5 eV too high. So a change in the barrier for electrons between insulators was no better than predicting none.", "caveats": ["By our own rule, a cell is partly crystallised if its cations' strongest Bragg peak is over half a perfect crystal's. Glassy ones have 0.15 to 0.4 of it, and some lie between.", "The hybrid's gaps of these glasses can miss those of real films by about 2 eV either way. Silica's is 9.9 eV against a measured 8.9 (Afanas'ev and Stesmans, 2000), and MgO's barriers on GaN are 2.3 eV for holes and 0.1 for electrons, against a measured 1.2 and 2.8 (Supardan and colleagues, 2019)."], "quench_ps": 14.4, "partly_crystallised": false, "density_g_cm3": 6.892, "optical_permittivity_zz": 4.684, "gap_ev": {"r2scan": 3.01, "hse06": 3.806, "dielectric_dependent_pbe0": 4.277, "dielectric_dependent_pbe0_with_vibrations": 4.091}, "cations": {"La": {"anions_around": 6.667, "median_bond_angstrom": 2.525}, "Ta": {"anions_around": 5.071, "median_bond_angstrom": 1.981}}, "largest_force_left_ev_angstrom": 0.053, "structure_from_learned_potential": {"lattice_angstrom": [[11.5, 0.0, 0.0], [0.0, 11.5, 0.0], [0.0, 0.0, 11.5]], "sites_fractional": [["O", 0.8881, 0.2889, 0.7631], ["O", 0.6933, 0.0919, 0.8692], ["O", 0.82, 0.1213, 0.0867], ["La", 0.3374, 0.5387, 0.2606], ["O", 0.574, 0.931, 0.6334], ["La", 0.4827, 0.7842, 0.4437], ["La", 0.2881, 0.5575, 0.5735], ["La", 0.2864, 0.9848, 0.2327], ["N", 0.1999, 0.3627, 0.1828], ["O", 0.5418, 0.6372, 0.3016], ["O", 0.1013, 0.8912, 0.1628], ["N", 0.6605, 0.8529, 0.2446], ["O", 0.6672, 0.5839, 0.8015], ["La", 0.8336, 0.6763, 0.9296], ["La", 0.8528, 0.8009, 0.2819], ["O", 0.1522, 0.3443, 0.6762], ["N", 0.53, 0.8207, 0.0371], ["O", 0.8051, 0.894, 0.9786], ["N", 0.1448, 0.0401, 0.3825], ["La", 0.679, 0.4563, 0.2422], ["La", 0.8042, 0.1822, 0.2848], ["O", 0.682, 0.7282, 0.5448], ["O", 0.8871, 0.4722, 0.5797], ["Ta", 0.2435, 0.9923, 0.5234], ["O", 0.1794, 0.613, 0.7458], ["O", 0.3035, 0.7736, 0.1827], ["O", 0.4515, 0.6079, 0.0934], ["Ta", 0.4543, 0.2307, 0.1677], ["O", 0.3724, 0.4581, 0.8031], ["O", 0.8456, 0.356, 0.1898], ["La", 0.1831, 0.26, 0.3929], ["O", 0.6503, 0.3913, 0.0387], ["O", 0.3249, 0.4053, 0.4447], ["N", 0.1996, 0.665, 0.0063], ["O", 0.0771, 0.6308, 0.527], ["Ta", 0.9852, 0.0202, 0.4418], ["Ta", 0.9677, 0.5349, 0.455], ["N", 0.9729, 0.0255, 0.849], ["O", 0.9625, 0.6527, 0.791], ["O", 0.9641, 0.6997, 0.1089], ["Ta", 0.2589, 0.5677, 0.8754], ["Ta", 0.7555, 0.8766, 0.5993], ["N", 0.364, 0.1832, 0.2925], ["N", 0.4488, 0.0661, 0.8211], ["Ta", 0.8224, 0.9744, 0.8341], ["La", 0.0049, 0.4668, 0.1485], ["Ta", 0.1963, 0.288, 0.0417], ["O", 0.7167, 0.635, 0.1169], ["O", 0.4681, 0.6711, 0.6328], ["Ta", 0.1252, 0.73, 0.1395], ["La", 0.5317, 0.4981, 0.9339], ["Ta", 0.3404, 0.0848, 0.9525], ["O", 0.488, 0.3818, 0.2411], ["La", 0.4902, 0.2844, 0.4488], ["La", 0.0519, 0.1627, 0.7063], ["La", 0.4046, 0.8481, 0.7542], ["O", 0.9057, 0.4804, 0.9622], ["N", 0.6042, 0.4624, 0.5733], ["La", 0.0057, 0.4597, 0.7754], ["O", 0.3361, 0.6595, 0.4205], ["La", 0.7652, 0.301, 0.5928], ["Ta", 0.5908, 0.7244, 0.166], ["O", 0.1773, 0.4271, 0.9367], ["Ta", 0.3733, 0.7588, 0.0234], ["La", 0.3396, 0.2647, 0.7303], ["La", 0.6413, 0.0018, 0.0782], ["La", 0.0044, 0.0446, 0.0596], ["N", 0.3723, 0.2557, 0.0089], ["O", 0.7633, 0.0403, 0.6673], ["N", 0.3916, 0.675, 0.8765], ["O", 0.9134, 0.9994, 0.2857], ["La", 0.0529, 0.7892, 0.6726], ["O", 0.6896, 0.3056, 0.3982], ["N", 0.8786, 0.8772, 0.4907], ["Ta", 0.6182, 0.6028, 0.6434], ["N", 0.281, 0.1445, 0.5719], ["N", 0.259, 0.855, 0.6298], ["O", 0.3123, 0.9091, 0.9586], ["O", 0.3671, 0.9444, 0.4164], ["La", 0.8137, 0.292, 0.9722], ["O", 0.2193, 0.1532, 0.8538], ["N", 0.9303, 0.1685, 0.4787], ["O", 0.8653, 0.5976, 0.3453], ["O", 0.0369, 0.4156, 0.3763], ["O", 0.203, 0.1096, 0.0787], ["O", 0.0693, 0.9871, 0.5937], ["O", 0.028, 0.2598, 0.0278], ["Ta", 0.5914, 0.0782, 0.7261], ["O", 0.4396, 0.057, 0.0928], ["O", 0.6077, 0.1723, 0.1992], ["N", 0.5664, 0.2131, 0.6446], ["N", 0.8244, 0.8301, 0.7386], ["O", 0.1304, 0.615, 0.2538]]}, "structure_after_r2scan": {"lattice_angstrom": [[11.645, 0.015, -0.002], [0.015, 11.421, -0.06], [-0.002, -0.06, 11.494]], "sites_fractional": [["O", 0.8895, 0.2887, 0.7616], ["O", 0.6936, 0.0897, 0.8696], ["O", 0.8198, 0.1201, 0.0853], ["La", 0.3382, 0.5416, 0.2593], ["O", 0.5743, 0.9291, 0.6302], ["La", 0.486, 0.7878, 0.443], ["La", 0.2899, 0.5675, 0.5754], ["La", 0.283, 0.9866, 0.2323], ["N", 0.1987, 0.3701, 0.1824], ["O", 0.5427, 0.6414, 0.2999], ["O", 0.1013, 0.8913, 0.1621], ["N", 0.66, 0.8593, 0.2471], ["O", 0.6666, 0.5862, 0.8017], ["La", 0.8338, 0.6741, 0.931], ["La", 0.8534, 0.7984, 0.2752], ["O", 0.1498, 0.3405, 0.6741], ["N", 0.5287, 0.8214, 0.0385], ["O", 0.8025, 0.8918, 0.9778], ["N", 0.143, 0.0425, 0.383], ["La", 0.6776, 0.4572, 0.2375], ["La", 0.8005, 0.1801, 0.2825], ["O", 0.6841, 0.7263, 0.5428], ["O", 0.8856, 0.4736, 0.5794], ["Ta", 0.2389, 0.989, 0.5236], ["O", 0.1782, 0.6128, 0.7482], ["O", 0.3034, 0.775, 0.1832], ["O", 0.4542, 0.6083, 0.093], ["Ta", 0.4513, 0.2306, 0.1694], ["O", 0.3727, 0.4576, 0.7998], ["O", 0.8428, 0.3557, 0.1894], ["La", 0.186, 0.2615, 0.3998], ["O", 0.6509, 0.3935, 0.0338], ["O", 0.3267, 0.406, 0.4552], ["N", 0.2036, 0.658, 0.0102], ["O", 0.076, 0.6294, 0.5295], ["Ta", 0.9833, 0.0202, 0.4394], ["Ta", 0.9681, 0.5337, 0.4553], ["N", 0.9709, 0.0225, 0.8498], ["O", 0.9654, 0.6543, 0.7948], ["O", 0.9693, 0.696, 0.1079], ["Ta", 0.2586, 0.5659, 0.8754], ["Ta", 0.7575, 0.8752, 0.5967], ["N", 0.3643, 0.1856, 0.2963], ["N", 0.4511, 0.0647, 0.8233], ["Ta", 0.8222, 0.972, 0.8341], ["La", 0.0033, 0.4675, 0.1524], ["Ta", 0.1957, 0.2884, 0.0433], ["O", 0.7223, 0.6429, 0.1218], ["O", 0.4704, 0.6741, 0.6323], ["Ta", 0.1293, 0.7285, 0.1418], ["La", 0.5304, 0.4997, 0.9304], ["Ta", 0.3408, 0.0833, 0.9515], ["O", 0.4874, 0.3848, 0.2407], ["La", 0.4942, 0.2917, 0.4509], ["La", 0.0537, 0.1593, 0.7088], ["La", 0.4023, 0.8484, 0.7539], ["O", 0.9068, 0.4792, 0.9614], ["N", 0.6021, 0.462, 0.5731], ["La", 0.0076, 0.4604, 0.7735], ["O", 0.3403, 0.662, 0.4198], ["La", 0.7674, 0.2997, 0.593], ["Ta", 0.5938, 0.7298, 0.1674], ["O", 0.1797, 0.4216, 0.9308], ["Ta", 0.3756, 0.7568, 0.0243], ["La", 0.3387, 0.2634, 0.7309], ["La", 0.6373, 0.0052, 0.0716], ["La", 0.0043, 0.0431, 0.0598], ["N", 0.3695, 0.2557, 0.0101], ["O", 0.7621, 0.0388, 0.6673], ["N", 0.3903, 0.6753, 0.8754], ["O", 0.9148, 0.9992, 0.2828], ["La", 0.0492, 0.7887, 0.6717], ["O", 0.6902, 0.307, 0.3976], ["N", 0.8806, 0.8758, 0.4879], ["Ta", 0.6184, 0.6039, 0.6425], ["N", 0.2772, 0.1395, 0.5757], ["N", 0.2558, 0.8521, 0.6306], ["O", 0.3134, 0.9077, 0.958], ["O", 0.3617, 0.9416, 0.4168], ["La", 0.8162, 0.2921, 0.9712], ["O", 0.2208, 0.1487, 0.8524], ["N", 0.9252, 0.1671, 0.4786], ["O", 0.8708, 0.5961, 0.3417], ["O", 0.0363, 0.411, 0.3789], ["O", 0.2008, 0.1105, 0.0782], ["O", 0.0682, 0.9862, 0.5913], ["O", 0.0282, 0.2606, 0.0297], ["Ta", 0.5911, 0.0754, 0.7263], ["O", 0.4359, 0.0589, 0.0954], ["O", 0.6057, 0.1748, 0.1978], ["N", 0.5652, 0.2113, 0.6466], ["N", 0.8252, 0.8282, 0.7359], ["O", 0.1315, 0.6178, 0.2595]]}, "run_times": ["r²SCAN and HSE06 on the channel's crystal in our DFT code (8 atoms): 8 s on 16 vCPUs (Intel Xeon).", "melt, quench and vibrations of the glass with PET-MAD, 6 runs (93 atoms): 673 to 1,514 s each on 4 vCPUs (AMD EPYC, Intel Xeon).", "r²SCAN relaxation of the glass in our DFT code, 6 runs (93 atoms): 233 to 948 s each on 16 vCPUs (Intel Xeon).", "levels of the glass in our DFT code, once with HSE06 and twice with dielectric-dependent PBE0, 6 runs (93 atoms): 423 to 927 s each on 16 vCPUs (Intel Xeon).", "melt and quench of the insulator on the channel with PET-MAD, 10 runs (271 atoms): 993 to 2,870 s each on 16 vCPUs (AMD EPYC).", "r²SCAN relaxation of the stack in our DFT code, 10 runs (367 atoms): 257 to 875 s each on 16 vCPUs (Intel Xeon)."]}